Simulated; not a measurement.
{"material": "amorphous SiO₂/largely crystalline HfO₂ with an oxide layer of Y, at 3.6×10¹⁴ cations/cm²", "family": "thinner and thicker dipole layers between amorphous silica and largely crystalline hafnia", "design": {"dopant": "Y", "codopant": null, "share": 50, "cations": 4}, "added_cations_1e14_per_cm2": {"Y": 3.63}, "method": "Learned potentials made this structure. NEP89 quenched the two films, and PET-MAD relaxed them, and then, with every mass set to 25 u, melted the middle of the stack at 5000 K, held it at 3200 K for 4.5 ps, cooled it to 1400 K in 9 ps and then to 100 K, and relaxed it. r²SCAN at 500 eV (PAW, Γ point, dipole correction) then relaxed it for up to 12 steps, towards 0.12 eV/Å. Atoms tagged 0 stayed where the potentials put them, and those tagged 2 moved as one body. The undoped stacks' and crystalline oxides' values were calculated beforehand in the DFT code, with the same PAW files. A threshold shift is the vacuum step of a blank, which is the same stack with a layer of HfO₂, less this stack's. The blank's layer has as many cations as this one. What HSE06 adds to the blank is taken from a blank with eight. No cell was tested for whether bonds still join the silica to the hafnia.", "check_against_measurements": "At this dose the method failed its check. With La, Al and Y, mean shifts from the blank were 0.165 V off, where predicting no shift gives 0.166, though the three came out in the measured order. From the stack with no layer, which wasn't the check's zero, they were 0.05 V off. The measured values were interpolated or scaled from other doses, and the other elements and quantities are unchecked at this one. Measured with Y alone, in other stacks: −0.14 V for 0.1 nm of its oxide, and −0.22 V for 0.7 nm (Zheng et al., IEEE Transactions on Electron Devices, 2022).", "limits": "There is no silicon channel, gate metal or fixed charge, and the layer was put at the interface by hand. The potentials have no explicit long-range electrostatics. PET-MAD's energies favour large dipoles more than r²SCAN's do, so it probably exaggerates differences between layers. The slab's free faces can set its gap. The melt's height is fixed by an assumed volume for each oxide, which the added thickness mostly repeats.", "note": "This is one small glass. Its step scatters from glass to glass by 0.6 to 1.2 V, depending on the layer, so only the mean of many is a prediction. A state's shares are as the DFT code divides it among the atoms, and another division would give other shares.", "zero_of_the_shifts": "The blank only adds HfO₂ to HfO₂, which should shift nothing, yet its vacuum step lies 0.21 ± 0.05 V from that of the stack with no layer, for an unknown cause. So the zero of these shifts is unsure by about that much, and those from the blank were mostly more negative than the measured ones. This layer's mean shift is negative from the blank and positive from the stack with no layer, so the calculation doesn't show which way it moves a threshold.", "threshold_shift_of_all_cells_V": {"mean": -0.165, "standard_error": 0.071, "cells": 128, "mean_from_the_stack_with_no_layer": 0.048}, "r2SCAN": {"vacuum_step_hafnia_less_silica_eV": -0.594, "slab_gap_eV": 4.57, "highest_filled_state_shares": {"Si": 0.0, "O": 0.95, "Hf": 0.04, "Y": 0.0}, "lowest_empty_state_shares": {"Si": 0.06, "O": 0.49, "Hf": 0.31, "Y": 0.14}, "threshold_shift_V": -0.763, "largest_force_left_eV_per_angstrom": 0.058, "dopants": {"Y": {"effective_coordination_number": 4.51, "oxygen_bond_angstrom": 2.195, "share_of_its_oxygens_on_Si": 0.75, "share_of_its_oxygens_on_Hf": 0.44}}, "Si_O_Si_bridges": 41, "oxygens_on_one_Si": 13, "O_O_bonds": 0}, "structure_from_the_learned_potentials": {"cell_angstrom": [10.5, 10.5, 28.0], "elements": "Si Si O O O O Si Si O Si Si Si O O Si O O O O O Si Si Si O Si Si O O Si Si O Si O O O O O Si Si O O O O O O O O O O O Si O Si O O O Si O O O Si O O O O O O O O Si Si O O O O O O O O Hf Hf O Hf Hf O O Hf O O Hf Hf O O O Hf O O O O O O O Hf O O Hf Hf Hf Hf O O Hf Hf O O O Hf Hf O O O O O O Hf O O Hf Hf O O O O Hf O O Hf O O O Hf O Hf O O O Y Y Y O O O O Y", "tags": "0101000101110111110101010110000011101111000110111011010110100001100110101222221122222221122112121212111111122221122122211121221212122111112211111111111111", "positions_angstrom": [[0.085, 1.847, 6.373], [1.098, 8.208, 9.47], [5.733, 1.923, 9.036], [1.502, 3.93, 11.525], [9.48, 2.924, 5.742], [9.494, 8.159, 6.313], [8.336, 3.964, 6.369], [2.528, 8.651, 12.281], [6.788, 7.422, 6.083], [3.065, 4.038, 11.156], [6.849, 1.543, 10.15], [4.825, 9.811, 13.355], [6.843, 3.628, 5.794], [4.403, 8.898, 14.683], [4.4, 6.681, 11.0], [3.833, 3.89, 12.574], [5.808, 6.161, 11.591], [8.342, 10.168, 12.511], [8.656, 5.58, 6.264], [5.997, 8.906, 12.588], [0.212, 9.227, 6.664], [0.009, 3.232, 11.684], [4.4, 2.756, 8.64], [0.072, 1.761, 12.33], [8.275, 7.118, 6.745], [8.713, 7.121, 9.824], [1.573, 8.794, 10.957], [4.267, 8.167, 5.302], [3.259, 9.254, 6.052], [3.869, 7.798, 8.42], [1.657, 8.867, 5.941], [5.261, 3.991, 6.055], [7.888, 4.249, 16.982], [8.263, 5.82, 10.687], [3.47, 6.466, 15.243], [4.216, 2.88, 5.43], [4.701, 7.766, 9.814], [7.352, 4.812, 15.488], [7.341, 6.575, 11.814], [3.546, 3.03, 9.984], [1.594, 2.156, 5.824], [10.28, 0.24, 6.177], [2.362, 7.375, 8.848], [3.502, 5.464, 10.484], [3.496, 9.96, 12.413], [8.092, 7.309, 8.365], [8.313, 1.585, 9.425], [5.572, 0.588, 13.836], [6.661, 2.372, 11.491], [3.715, 9.208, 7.622], [9.865, 4.203, 14.358], [7.744, 8.084, 10.89], [5.203, 6.975, 5.981], [7.784, 6.896, 13.264], [8.313, 3.641, 7.949], [1.962, 8.395, 13.828], [7.206, 9.55, 11.634], [0.012, 2.103, 7.975], [10.299, 7.3, 9.863], [4.516, 6.73, 7.421], [3.172, 1.799, 6.101], [5.078, 5.465, 5.355], [3.427, 1.845, 7.712], [9.589, 4.109, 12.746], [9.929, 3.438, 10.163], [3.462, 0.288, 5.544], [4.916, 3.97, 7.667], [6.374, 6.077, 15.628], [6.603, 10.427, 10.45], [9.313, 2.744, 8.843], [3.019, 8.01, 15.06], [0.502, 9.185, 8.283], [0.121, 0.793, 16.895], [4.358, 4.328, 20.886], [1.881, 2.572, 22.643], [4.69, 6.077, 22.697], [9.94, 2.57, 22.698], [1.881, 6.075, 22.644], [5.646, 2.505, 18.827], [9.493, 6.088, 17.43], [3.247, 9.574, 21.17], [7.13, 9.576, 22.642], [5.835, 7.823, 22.272], [0.584, 4.32, 22.273], [4.358, 0.825, 20.886], [1.83, 7.825, 20.685], [0.583, 7.821, 22.272], [8.139, 0.872, 17.102], [10.476, 4.34, 17.187], [0.586, 0.821, 22.273], [8.498, 9.573, 21.17], [8.02, 7.769, 17.023], [8.251, 6.051, 19.022], [9.61, 0.822, 20.885], [4.175, 2.49, 17.176], [7.08, 7.821, 20.685], [2.939, 2.63, 18.973], [1.881, 9.573, 22.643], [0.422, 2.521, 18.754], [7.132, 6.076, 22.645], [0.49, 6.11, 18.863], [2.97, 9.5, 19.023], [6.706, 4.226, 18.657], [5.726, 6.066, 18.804], [5.306, 4.245, 17.123], [1.524, 7.869, 18.506], [1.547, 4.295, 18.536], [3.247, 6.077, 21.171], [5.833, 0.824, 22.273], [4.689, 9.574, 22.697], [7.128, 2.573, 22.642], [4.224, 9.708, 17.444], [9.4, 9.588, 17.219], [9.941, 6.071, 22.695], [1.83, 4.324, 20.687], [2.886, 0.801, 17.095], [8.497, 2.571, 21.171], [8.498, 6.072, 21.17], [4.687, 2.577, 22.698], [8.21, 9.526, 18.974], [0.862, 4.656, 14.549], [5.238, 7.932, 17.091], [9.608, 4.32, 20.886], [8.217, 2.632, 19.009], [3.247, 2.576, 21.17], [7.08, 0.823, 20.686], [4.074, 2.73, 15.174], [5.832, 4.325, 22.274], [9.464, 2.491, 17.278], [7.078, 4.325, 20.687], [0.433, 9.577, 18.751], [1.83, 0.826, 20.685], [9.608, 7.823, 20.883], [6.749, 7.847, 18.614], [6.946, 3.683, 14.477], [0.058, 7.764, 17.023], [6.802, 0.835, 18.581], [2.81, 4.365, 16.949], [4.359, 7.826, 20.884], [9.94, 9.571, 22.697], [1.513, 0.817, 18.538], [3.03, 6.268, 18.779], [4.38, 5.998, 17.228], [5.672, 9.608, 18.908], [9.542, 2.743, 15.099], [3.513, 7.37, 12.159], [2.877, 4.41, 14.612], [9.459, 0.777, 13.937], [5.534, 2.646, 13.332], [8.889, 9.523, 15.228], [8.912, 5.366, 15.118], [2.626, 8.463, 16.585], [5.41, 0.781, 17.001], [7.169, 8.065, 14.969]]}, "structure_after_r2SCAN": {"cell_angstrom": [10.5, 10.5, 28.0], "elements": "Si Si O O O O Si Si O Si Si Si O O Si O O O O O Si Si Si O Si Si O O Si Si O Si O O O O O Si Si O O O O O O O O O O O Si O Si O O O Si O O O Si O O O O O O O O Si Si O O O O O O O O Hf Hf O Hf Hf O O Hf O O Hf Hf O O O Hf O O O O O O O Hf O O Hf Hf Hf Hf O O Hf Hf O O O Hf Hf O O O O O O Hf O O Hf Hf O O O O Hf O O Hf O O O Hf O Hf O O O Y Y Y O O O O Y", "tags": "0101000101110111110101010110000011101111000110111011010110100001100110101222221122222221122112121212111111122221122122211121221212122111112211111111111111", "positions_angstrom": [[0.085, 1.847, 6.373], [1.122, 8.239, 9.465], [5.733, 1.923, 9.036], [1.568, 4.174, 11.304], [9.48, 2.924, 5.742], [9.494, 8.159, 6.313], [8.336, 3.964, 6.369], [2.643, 8.785, 12.159], [6.788, 7.422, 6.083], [3.141, 4.18, 11.035], [6.894, 1.595, 10.109], [4.975, 10.056, 13.17], [6.843, 3.628, 5.794], [4.492, 9.345, 14.579], [4.488, 6.766, 10.944], [3.917, 4.079, 12.442], [5.866, 6.296, 11.639], [8.513, 10.276, 12.374], [8.656, 5.58, 6.264], [6.168, 9.032, 12.603], [0.212, 9.227, 6.664], [0.112, 3.456, 11.548], [4.4, 2.756, 8.64], [0.201, 1.998, 12.206], [8.275, 7.118, 6.745], [8.758, 7.15, 9.8], [1.624, 8.91, 10.889], [4.267, 8.167, 5.302], [3.259, 9.254, 6.052], [3.869, 7.798, 8.42], [1.657, 8.867, 5.941], [5.261, 3.991, 6.055], [8.174, 4.528, 16.74], [8.268, 5.863, 10.646], [3.754, 6.833, 15.047], [4.216, 2.88, 5.43], [4.763, 7.863, 9.772], [7.632, 5.134, 15.276], [7.418, 6.667, 11.781], [3.561, 3.051, 9.97], [1.594, 2.156, 5.824], [10.28, 0.24, 6.177], [2.362, 7.375, 8.848], [3.692, 5.534, 10.312], [3.688, 10.04, 12.164], [8.092, 7.309, 8.365], [8.357, 1.552, 9.386], [5.72, 0.88, 13.503], [6.83, 2.548, 11.371], [3.715, 9.208, 7.622], [10.126, 4.546, 14.16], [7.81, 8.162, 10.823], [5.203, 6.975, 5.981], [7.974, 7.055, 13.167], [8.313, 3.641, 7.949], [2.108, 8.648, 13.719], [7.339, 9.636, 11.573], [0.012, 2.103, 7.975], [10.34, 7.318, 9.874], [4.516, 6.73, 7.421], [3.172, 1.799, 6.101], [5.078, 5.465, 5.355], [3.427, 1.845, 7.712], [9.741, 4.393, 12.58], [9.932, 3.555, 10.073], [3.462, 0.288, 5.544], [4.916, 3.97, 7.667], [6.657, 6.393, 15.476], [6.615, 10.505, 10.458], [9.313, 2.744, 8.843], [3.202, 8.344, 14.921], [0.502, 9.185, 8.283], [0.452, 1.147, 16.683], [4.708, 4.706, 20.63], [2.232, 2.95, 22.388], [5.041, 6.455, 22.441], [10.29, 2.948, 22.442], [2.232, 6.453, 22.388], [5.982, 2.85, 18.598], [9.826, 6.458, 17.188], [3.598, 9.952, 20.914], [7.48, 9.954, 22.386], [6.186, 8.201, 22.016], [0.934, 4.698, 22.017], [4.708, 1.203, 20.631], [2.18, 8.203, 20.429], [0.933, 8.199, 22.016], [8.46, 1.246, 16.803], [10.8, 4.7, 16.938], [0.936, 1.198, 22.017], [8.849, 9.951, 20.914], [8.358, 8.113, 16.8], [8.583, 6.398, 18.765], [9.96, 1.2, 20.63], [4.506, 2.834, 16.981], [7.431, 8.199, 20.429], [3.273, 2.996, 18.727], [2.232, 9.951, 22.388], [0.76, 2.886, 18.524], [7.482, 6.454, 22.389], [0.812, 6.472, 18.617], [3.313, 9.885, 18.778], [7.025, 4.584, 18.425], [6.062, 6.447, 18.554], [5.602, 4.598, 16.925], [1.851, 8.23, 18.29], [1.86, 4.661, 18.305], [3.597, 6.455, 20.915], [6.183, 1.201, 22.017], [5.04, 9.952, 22.441], [7.478, 2.951, 22.386], [4.56, 10.07, 17.184], [9.752, 9.947, 16.989], [10.291, 6.449, 22.439], [2.18, 4.702, 20.431], [3.214, 1.156, 16.846], [8.847, 2.949, 20.916], [8.848, 6.45, 20.914], [5.038, 2.955, 22.443], [8.545, 9.914, 18.71], [1.12, 5.04, 14.24], [5.598, 8.312, 16.806], [9.958, 4.697, 20.631], [8.55, 2.987, 18.763], [3.598, 2.954, 20.914], [7.43, 1.201, 20.43], [4.36, 3.093, 14.986], [6.183, 4.703, 22.018], [9.798, 2.852, 17.058], [7.428, 4.703, 20.432], [0.763, 9.935, 18.525], [2.181, 1.204, 20.43], [9.959, 8.2, 20.627], [7.078, 8.218, 18.37], [7.217, 4.038, 14.222], [0.384, 8.126, 16.781], [7.149, 1.196, 18.317], [3.114, 4.747, 16.727], [4.709, 8.204, 20.628], [10.29, 9.949, 22.441], [1.85, 1.172, 18.298], [3.371, 6.636, 18.558], [4.719, 6.364, 17.001], [6.003, 9.978, 18.648], [9.836, 3.097, 14.905], [3.523, 7.421, 12.059], [3.12, 4.773, 14.463], [9.492, 1.12, 13.761], [5.713, 2.972, 13.184], [9.19, 9.845, 15.012], [9.198, 5.707, 14.938], [2.89, 8.781, 16.454], [5.747, 1.144, 16.742], [7.474, 8.374, 14.786]]}, "run_times": ["melt and quench of 2 cells with the learned potential PET-MAD, 64 runs (154 atoms): 2,004 to 4,438 s each on 4 vCPUs (AMD EPYC, Intel Xeon).", "r²SCAN relaxation, 128 runs (154 atoms): 98 to 738 s each on 16 vCPUs (AMD EPYC, Intel Xeon).", "HSE06 single point, 4 runs (154 atoms): 364 to 607 s each on 16 vCPUs (AMD EPYC)."]}